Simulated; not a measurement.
{"formula": "Sr5Ga6O14", "space_group": "P2_1/c", "property": "point defect", "of": {"defect": "O vacancy", "site": ["O", "4e", 0.1015, 0.1816, 0.8377]}, "method": {"name": "HSE06 supercell at one k-point, with the atoms held where r²SCAN left them after a search in PBEsol, and corrected for its size", "program": "VASP 6.6.1, with our DFT code for the band gap and the permittivities, and pydefect 0.10.1 for the correction", "known_error": "Seven anion vacancies' levels were 0.5 eV from measured ones on average."}, "notes": ["The remaining notes are on the crystal's structure and ground state.", "The measured crystal that matches it was made under high pressure, and may be only metastable at normal pressure.", "The gap in r²SCAN is typically 20 to 30% too narrow, by our tests."], "caution": "Some of these results are doubtful; see the notes after them.", "values": {"host_band_gap_eV": 4.76, "stable_charges": [2, 0], "further_charges_may_be_stable": true, "transition_levels": [{"charges": "+2/0", "above_valence_band_eV": 2.77, "below_conduction_band_eV": 1.99}]}, "structure": {"cell": {"a": 8.156, "b": 8.191, "c": 10.894, "beta": 92.33}, "sites": [["Sr", "2a", 0, 0, 0], ["Sr", "4e", 0.1593, 0.09, 0.469], ["Sr", "4e", 0.4083, 0.7477, 0.0026], ["Ga", "4e", 0.1043, 0.7287, 0.7394], ["Ga", "4e", 0.2688, 0.0862, 0.753], ["Ga", "4e", 0.3867, 0.0598, 0.2122], ["O", "4e", 0.1015, 0.1816, 0.8377], ["O", "4e", 0.1058, 0.7208, 0.9056], ["O", "4e", 0.1633, 0.5774, 0.1618], ["O", "4e", 0.228, 0.5819, 0.6515], ["O", "4e", 0.3369, 0.2381, 0.6387], ["O", "4e", 0.4133, 0.0586, 0.3771], ["O", "4e", 0.4243, 0.0104, 0.8654]], "relaxed_in": "r²SCAN", "starting_structure": "a measured one from the Crystallography Open Database"}, "ground_state": {"method": "r²SCAN", "program": "our DFT code", "energy_above_hull_meV_per_atom": 4, "magnetic_order": "none"}, "notes_on_the_results": {"notes": ["Charges from +2 to 0 were calculated, in a supercell of 100 atoms whose images lie 11.6 Å apart. There, at one mean-value k-point, away from Γ, VASP relaxed ten defect structures with PBEsol, and then, with r²SCAN, the best at each charge that the defect held. A relaxation stops, often at its first step in the second functional, once it is predicted to gain under 4 meV more in the first or 8 meV in the second, and that gain is counted. One that runs out of steps may have up to 50 meV left. The size correction (after Kumagai and Oba) uses a static permittivity of 8.2 to 12.2 by axis. Of three sites it is on the one that is lowest at a charge of +2, by 0.36 and 0.79 eV in PBEsol. Its other charges were started only there, and on another site its levels may differ. Of the seven sites that O has, only three were calculated.", "VASP then ran HSE06 on three of the defect's structures and on the perfect cell, with the atoms held. Those are the states that were stable in r²SCAN or might become so, and the hybrid hasn't tested any other charge. The valence-band top is the perfect cell's highest level, moved by r²SCAN's step from its k-point to the true top, and the gap of 4.8 eV is HSE06's by our DFT code.", "As the Fermi level rises through the gap, the defect's charge goes from +2 to 0. (+2/0) lies 2.77 eV above the valence-band top and 1.99 eV below the conduction-band bottom. It takes more than one electron at once (negative U), and there the charge +1 lies 0.67 eV higher. No negative state was found to be stable in the gap.", "Counting from the valence-band top, the study from r²SCAN's energies, in the same gap, has (+2/0) at 2.67 eV.", "At a charge of +2, its 2 nearest Ga (at first 1.85 to 1.89 Å away) move about 0.85 Å outwards. At a charge of 0, its 2 nearest Ga (at first 1.85 to 1.89 Å away) move about 0.3 Å inwards.", "No run was made at a negative charge, since the search stops where PBEsol shows no level of the defect's own for more electrons, so such a state isn't ruled out.", "HSE06 often makes so wide a gap too narrow, by a few tenths of an eV or, in the widest, by over 2 eV, so levels may lie further from one edge or both than is given, and one just inside the true gap may be missed."]}, "run_times": {"this_property": ["Our DFT code, r²SCAN single point (50 atoms, 18 k-points): 12 s on 16 vCPUs (AMD EPYC).", "Our DFT code, HSE06 single point with band energies (50 atoms, 8 k-points, bands at 1 k-point): 2.8 min on 32 vCPUs (AMD EPYC).", "Our DFT code, r²SCAN single point with band energies (50 atoms, 36 k-points, bands at 4 k-points): 19 s on 16 vCPUs (AMD EPYC).", "Our DFT code, r²SCAN DFPT Γ-point phonons, permittivity and Born charges with their ground state (50 atoms, 18 k-points, further k-points of its own for the field's response): 5.1 min on 16 vCPUs (AMD EPYC).", "pydefect, finite-size charge corrections, 10 runs: 2 to 3 s each on 4 vCPUs, summing to 24 s.", "Its runs, timed or not, include those on the perfect crystal, and the semilocal search for the defect's structures."]}}